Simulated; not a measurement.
{"formula": "Ba2Ag2CuZnF14", "space_group": "C2/c", "property": "refractive index and optical absorption", "method": {"name": "r²SCAN by independent particles, moved to HSE06's gap, without excitons, local fields, phonons or spin–orbit coupling", "program": "dft", "known_error": "We have no test on magnets, and in our tests on 54 other crystals with direct gaps over 1.2 eV, it missed the refractive index measured below the gap by 3% on average."}, "notes": ["HSE06 can hold up moments and open a false gap in a compound of more than divalent copper that is really a metal.", "The onsets share the error of HSE06's gap. In our tests on 44 magnetic insulators of 3d metals, HSE06 missed the measured gap, mostly an edge of absorption, by 0.7 eV on average, and was usually too wide.", "The remaining notes are on the crystal's structure and ground state.", "r²SCAN can choose the wrong magnetic order, or give one to a crystal that really has none."], "caution": "Some of these results are doubtful; see the notes after them.", "structure": {"cell": {"a": 13.837, "b": 5.232, "c": 15.014, "beta": 89.96}, "sites": [["Ag", "8f", 0.1125, 0.4803, 0.373], ["Ba", "8f", 0.1894, 0.4314, 0.1208], ["Cu", "4a", 0, 0, 0], ["Zn", "4e", 0, 0.945, 0.25], ["F", "8f", 0.019, 0.3685, 0.6692], ["F", "8f", 0.0411, 0.0931, 0.1156], ["F", "8f", 0.0725, 0.3066, 0.497], ["F", "8f", 0.1121, 0.1678, 0.2769], ["F", "8f", 0.1181, 0.1804, 0.9569], ["F", "8f", 0.1797, 0.3115, 0.7727], ["F", "8f", 0.2494, 0.0829, 0.5804]], "relaxed_in": "r²SCAN", "starting_structure": "a calculated one from the Materials Project"}, "values": {"refractive_index_at_long_wavelengths": 3.24, "electronic_permittivity": 11.3, "refractive_index_at_589_nm": 2.0, "refractive_index_at_589_nm_by_polarisation": {"at 9° from b": 1.87, "at 32° from a": 2.0, "at 33° from c": 2.13}, "birefringence_at_long_wavelengths": 1.993, "birefringence_at_589_nm": 0.266, "abbe_number": null, "onset_of_direct_absorption_at_1_per_μm_eV": 0.5, "onset_above_band_gap_eV": 0.0, "onset_of_direct_absorption_at_10_per_μm_eV": 0.53, "direct_absorption_at_589_nm_per_μm": 3.5, "efficiency_of_an_ideal_solar_cell_0.5_μm_thick_by_direct_absorption_percent": 10.5}, "ground_state": {"method": "r²SCAN", "program": "dft", "energy_above_hull_meV_per_atom": 57, "magnetic_order": "antiferromagnetic", "kind_of_order_is_decided_in_this_method": false}, "notes_on_the_results": {"notes": ["Every transition is moved up by 0.35 eV, which makes the least direct gap 0.50 eV, as in HSE06. That is also its band gap.", "The transition across r²SCAN's least direct gap is weak: its Kane energy 2|p|²/m is 0.03 eV, as a mean over polarisations. No transition at that point up to 3.0 eV higher has a mean Kane energy of 1 eV. But absorption is strong just above that gap, so the transition across the least direct gap doesn't describe the edge.", "The polarisations' onsets lie close together: their spread, from where one reaches 1 per μm to where all do, is 0.03 eV.", "Up to 8 eV, the mean ε₂, smoothed by 0.1 eV, has peaks of 26 at 0.6 eV, 0.50 at 1.2 eV, 0.62 at 1.7 eV and 2.8 at 3.4 eV.", "Light of 589 nm lies above the direct gap, so the index there is the real part of a complex one, which we haven't tested and which can change fast with the wavelength. The mean index rises by 0.2205 from 656 to 486 nm, for an Abbe number of 4.6, which doesn't count, since the crystal absorbs at or near those wavelengths.", "The mean indices, the absorption, its onsets and the efficiency are from n and k averaged over the three principal polarisations, whose permittivities are the eigenvalues of the complex tensor. The electronic permittivity is the mean of those eigenvalues in the static limit, and so needn't be the mean index squared. At 589 nm the three polarisations have indices of 1.87, 2.02 and 2.11, and coefficients 4πk/λ of 3.6, 4.3 and 2.7 per μm. The principal polarisations aren't all linear here, so their indices differ from those of linear ones, which give the birefringence. Where the polarisations differ much, a real film or powder can be far from their mean, depending on its grains' size and orientation.", "Sunlight (AM1.5G) offers 66.6 mA/cm² above the band gap of 0.50 eV, of which a film 500 nm thick on a mirror, with no reflection at its front, absorbs 48.0. With only the radiative loss of a perfect absorber with that gap, a film's efficiency would be 10.5%. That is as uncertain as the absorption near the edge.", "At photon energies where a polarisation has a negative ε₁ and an ε₂ under 0.05, it reflects light and hardly absorbs it, so its k counts as zero in the absorption, the onsets and the efficiency. That holds for a uniform film, and for these smeared lines, which have no far tails. Lines with tails could absorb much of that light, and so could a film of very fine grains, unless all three ε₁ are negative. Counting that k would raise the efficiency from 10.5 to 13.2%.", "The shift exceeds the gap that it corrects, so the strength of the absorption near the edge is uncertain. Where that absorption is strong, the index is uncertain too, even at long wavelengths. In a magnet one shift for all transitions is crude, and those within an ion's own shell, which colour many such crystals, are missing. Its magnetic order, with its orbitals, has less symmetry than the given structure, and so adds to any difference between polarisations. Domains, or warmth, would average that part out.", "The remaining notes are on the crystal's structure and ground state.", "The crystal's relaxation moved far from the starting structure.", "Without a U, the gap in r²SCAN of a compound with moments on an open d shell can be several times too narrow."]}, "run_times": {"this_property": ["HSE06 single point with band energies, 2 runs (80 atoms, 6 k-points, bands at 2 k-points, spin-polarised): 3.8 to 3.9 min each on 32 vCPUs (Intel Xeon).", "PBEsol+U single point, 2 runs (80 atoms, 4 k-points, spin-polarised): 16 to 17 s each on 16 vCPUs.", "PBEsol+U search for the lowest filling of the orbitals (80 atoms, 4 k-points, spin-polarised, light settings): 52 s on 16 vCPUs (Intel Xeon).", "r²SCAN single point with independent-particle optics (80 atoms, 96 k-points, 647 bands, k·p interpolation between the k-points, spin-polarised): 19 min on 32 vCPUs (Intel Xeon).", "r²SCAN single point with independent-particle optics (80 atoms, 96 k-points, 1 k-point for the optics, 131 empty bands, spin-polarised): 26 min on 32 vCPUs (Intel Xeon).", "Together these used 28 vCPU-hours."]}}